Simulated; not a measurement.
{"formula": "RbAg2IrBr8", "space_group": "P-1", "property": "magnetic ground state among collinear orders", "method": {"name": "r²SCAN+rVV10", "program": "dft", "known_error": "On oxides and halides that come out as metals without a U in our tests, it told rightly whether a magnet has a net moment or is an antiferromagnet in 25 of 44, and gave moments to 32 of 38 that have no magnetic order. Its competing phases and elements may have used any of our builds. Put on one zero, their energies agreed within 0.13 meV per atom in nine of ten, but about one magnetic run in fifty ended in another state."}, "notes": ["The moments are spins alone, and a site's is that within a sphere whose radius is about 0.4 of its atom's shortest bond.", "The values with spin–orbit coupling rest on a further run, with no atom moved and the spins started along c. All the others leave it out.", "Without a U, r²SCAN+rVV10 can turn an insulating oxide or halide with moments into a metal.", "r²SCAN+rVV10 can give a metal moments that are too large, or that the real one lacks, and can choose the wrong order."], "caution": "Some of these results are doubtful; see the notes after them.", "values": {"magnetic_order": "ferromagnetic", "kind_of_order_is_decided_in_this_method": false, "net_moment_μB_per_formula_unit": 0.35, "magnetisation_T": 0.012, "site_moments_μB": {"Ir": 0.21}, "spin_polarisation_at_fermi_level_percent": -14, "with_spin_orbit": {"sizes_of_spin_moments_μB": {"Ir": 0.1}, "net_spin_moment_μB_per_formula_unit": 0.03}, "without_it_on_the_same_k_points": {"sizes_of_spin_moments_μB": {"Ir": 0.18}, "net_spin_moment_μB_per_formula_unit": 0.3}, "list_of_orders": [{"order": "parallel spins", "energy_meV_per_magnetic_atom": 0}, {"order": "spins opposed in all of the Ir–Ir pairs at 6.48 Å and all at 8.52 Å", "energy_meV_per_magnetic_atom": 0.8}, {"order": "spins opposed in none of the Ir–Ir pairs at 6.48 Å and all at 8.52 Å", "energy_meV_per_magnetic_atom": 1.1}, {"order": "no moments", "energy_meV_per_magnetic_atom": 10.5}]}, "structure": {"cell": {"a": 6.518, "b": 6.484, "c": 8.516, "alpha": 76.29, "beta": 82.59, "gamma": 83.27}, "sites": [["Rb", "1a", 0, 0, 0], ["Ag", "2i", 0.4635, 0.5337, 0.2197], ["Ir", "1g", 0, 0.5, 0.5], ["Br", "2i", 0.0731, 0.5422, 0.772], ["Br", "2i", 0.1879, 0.8159, 0.3648], ["Br", "2i", 0.3279, 0.2729, 0.4883], ["Br", "2i", 0.4871, 0.2117, 0.0663]], "relaxed_in": "r²SCAN+rVV10", "starting_structure": "a calculated one from the Alexandria database"}, "ground_state": {"method": "r²SCAN+rVV10", "program": "dft", "energy_above_hull_meV_per_atom": 47}, "notes_on_the_results": {"notes": ["By their coarse meshes of k-points, the list's energies can be several meV off.", "The polarisation is averaged over about 0.1 eV, and is negative since it favours the minority spin.", "The crystal's relaxation moved far from the starting structure.", "The magnetic order is undecided, since the lowest states are too close to rank with confidence. One of them has opposed spins and no net moment, and the values are for another.", "This is the lowest state found from 14 collinear starts. The list's distances and energies, per Ir, are from rougher runs with fewer k-points, on the structure relaxed from parallel spins. With the full k-points, and relaxed only where that promised a gain, the best other state lies 0.5 meV per Ir higher.", "It isn't a half-metal: the majority spin has a gap of 1.85 eV, but the Fermi level lies 0.25 eV below it."]}}